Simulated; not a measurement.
{"material": "ZrAg on Si(110)", "family": "metallic compounds on silicon and germanium", "design": {"semiconductor": "Si", "face": "(110)", "contact": "ZrAg"}, "name": "ZrAg on Si(110)", "semiconductor": "Si", "semiconductor_face": "(110)", "contact": "ZrAg", "contact_structure": "relaxed from COD 1509569", "contact_space_group": "P4/nmm", "spin": "none, so any magnetic order is left out", "terminating_element": null, "segregated_element": null, "method": "Periodic cells of alternating semiconductor and contact, each with two interfaces and its own orientation of the contact, which takes the strain. The learned potential PET-MAD chose each cell's endings and arrangement. Our DFT code then relaxed all but the semiconductor's middle in r²SCAN (PAW, 480 eV). A barrier joins r²SCAN's Fermi level to the bulk's HSE06 band edges through the electrostatic potential in that middle, with spin–orbit coupling in the valence edge. It and the interface energy are means of the cell's two interfaces. The interface energy is against the bulk semiconductor and the strained contact, whose strain energy is the learned potential's, at the chemical potentials given, which are in the middle of any range that is left free, and against the pure element for any added atoms. That with no reservoir has each cell at the potentials that favour it least, of those that the two crystals allow. A relaxation has settled once its forces are under 0.12 eV/Å and the next step promises under 0.03 eV, or once they are under 0.35 eV/Å and two steps have gained under 0.03 eV.", "check_against_measurements": {"summary": "This method failed its comparison with measurements on such contacts. Against published barriers of 12 compound contacts on Si and Ge, half of them sputtered nitrides and most with one reading, it was 0.30 eV off (root mean square). The difference between two contacts was 0.36 eV off, which is worse than the 0.26 eV of predicting none, and had the right sign in only 7 of 18 pairs that differ by 0.2 eV or more. Three of the nitrides, including the worst miss, had an amorphous layer at the interface, which the calculation lacks, but it fails without them too. SiGe and interface energies are unchecked. So these values are this method's, and aren't known to be a real contact's.", "properties": {}}, "notes": ["every interface is clean and at 0 K; the search lets the outer 3 to 4 Å of each crystal mix, which for a reactive metal can take up most or all of the contact, as that may be only 11 Å thick", "the search is short and can miss the lowest arrangement, and the barriers have no image lowering or band bending", "the k-mesh is shifted to leave out the zone's centre, so states at a band's very edge aren't sampled; a negative barrier means that the Fermi level lies in the band, and its size is rough", "VASP supplied the band edges' small steps from the k-mesh to the true extrema, and the spin–orbit shift"], "caution": "Some of these results are doubtful; see the notes after them.", "electron_barrier_eV": 0.26, "hole_barrier_eV": 0.85, "hse06_band_gap_eV": 1.12, "interface_energy_J_per_m2": -0.23, "interface_energy_with_no_reservoir_J_per_m2": -0.14, "values_are": "means over the cells", "cells_without_a_result": 0, "barrier_standard_error_eV": 0.14, "barrier_standard_error_is": "from the 0.14 eV by which such a contact's cells usually scatter", "chemical_potentials_against_the_elements_eV": {"Si": 0.0, "Zr": -0.13, "Ag": -0.13}, "cells": [{"contact_face": "(101)", "contact_strains_percent": [4.3, 3.0], "area_angstrom2": 83.7, "formula": "Ag25Si111Zr32", "electron_barrier_eV": 0.26, "hole_barrier_eV": 0.85, "interface_energy_J_per_m2": -0.23, "k_mesh": [4, 4, 1], "largest_force_eV_per_angstrom": 0.051, "relaxation_settled": true, "thickest_mixed_layer_angstrom": 3.8, "contact_atoms": 57, "contact_atoms_over_3.6_angstrom_from_the_semiconductors": 19, "structure_from_the_learned_potential": {"lattice_angstrom": [[7.693, 0.0, 0.0], [0.0, 10.879, 0.0], [0.482, -3.405, 39.801]], "species": ["Zr", "Zr", "Zr", "Ag", "Ag", "Ag", "Ag", "Ag", "Si", "Si", "Ag", "Zr", "Zr", "Ag", "Zr", "Zr", "Zr", "Zr", "Si", "Si", "Si", "Si", "Si", "Si", "Si", "Si", "Si", "Si", "Si", "Si", "Si", "Si", "Si", "Si", "Si", "Si", "Si", "Si", "Si", "Si", "Si", "Si", "Si", "Si", "Si", "Si", "Si", "Si", "Si", "Si", "Si", "Si", "Si", "Si", "Si", "Si", "Si", "Si", "Si", "Si", "Si", "Si", "Si", "Si", "Si", "Si", "Si", "Si", "Si", "Si", "Si", "Si", "Si", "Si", "Si", "Si", "Si", "Si", "Si", "Si", "Si", "Si", "Si", "Si", "Si", "Si", "Si", "Si", "Si", "Si", "Si", "Si", "Si", "Si", "Si", "Si", "Si", "Si", "Si", "Si", "Si", "Si", "Si", "Si", "Si", "Si", "Si", "Si", "Si", "Si", "Si", "Si", "Si", "Si", "Si", "Si", "Si", "Si", "Si", "Si", "Zr", "Zr", "Zr", "Zr", "Zr", "Si", "Zr", "Ag", "Si", "Si", "Zr", "Si", "Si", "Zr", "Si", "Ag", "Si", "Ag", "Ag", "Ag", "Ag", "Zr", "Zr", "Zr", "Zr", "Zr", "Zr", "Ag", "Ag", "Ag", "Ag", "Ag", "Ag", "Zr", "Zr", "Zr", "Zr", "Zr", "Zr", "Ag", "Ag", "Ag", "Ag", "Ag", "Ag", "Zr", "Zr", "Zr"], "cartesian_positions_angstrom": [[4.834, 3.241, -16.207], [4.799, 10.62, -16.134], [4.552, 7.227, -15.787], [2.759, 5.05, -15.292], [2.871, 1.53, -14.908], [1.338, 7.42, -14.353], [0.807, 3.166, -14.247], [0.79, 10.752, -14.166], [5.756, 1.493, -14.208], [6.496, 6.877, -14.145], [3.164, 9.44, -14.088], [5.983, 9.525, -13.515], [5.838, 4.233, -13.532], [1.997, 5.279, -12.721], [4.426, 6.855, -12.198], [4.133, 1.329, -12.07], [7.401, 1.462, -11.943], [7.463, 6.918, -11.69], [0.212, 9.65, -11.659], [1.971, 2.867, -11.614], [2.097, 8.209, -11.62], [4.026, 4.098, -11.541], [4.108, 9.48, -11.552], [7.624, 4.151, -11.511], [5.775, 1.428, -9.728], [1.961, 1.389, -9.664], [5.709, 6.838, -9.627], [0.031, 10.872, -9.616], [1.925, 6.794, -9.624], [3.899, 10.845, -9.607], [3.845, 5.399, -9.594], [7.647, 5.403, -9.481], [5.772, 2.712, -7.738], [1.958, 2.715, -7.701], [5.759, 8.187, -7.71], [1.927, 8.166, -7.705], [7.698, 9.518, -7.7], [3.839, 9.529, -7.672], [3.864, 4.076, -7.666], [0.018, 4.036, -7.624], [5.774, 6.816, -5.78], [5.771, 1.367, -5.788], [1.929, 6.806, -5.773], [1.926, 1.359, -5.773], [-0.0, 0.006, -5.776], [0.002, 5.453, -5.75], [3.848, 0.013, -5.758], [3.855, 5.45, -5.762], [0.0, 9.519, -3.846], [0.0, 4.08, -3.846], [3.846, 9.519, -3.846], [3.846, 4.08, -3.846], [1.923, 2.72, -3.846], [1.923, 8.159, -3.846], [5.77, 2.72, -3.846], [5.77, 8.159, -3.846], [1.923, 1.36, -1.923], [1.923, 6.8, -1.923], [5.77, 1.36, -1.923], [5.77, 6.8, -1.923], [3.846, 5.44, -1.923], [3.846, 0.0, -1.923], [0.0, 5.44, -1.923], [0.0, 0.0, -1.923], [3.846, 4.08, 0.0], [3.846, 9.519, 0.0], [0.0, 4.08, 0.0], [0.0, 9.519, 0.0], [5.77, 8.159, 0.0], [5.77, 2.72, 0.0], [1.923, 8.159, 0.0], [1.923, 2.72, 0.0], [5.77, 6.8, 1.923], [5.77, 1.36, 1.923], [1.923, 6.8, 1.923], [1.923, 1.36, 1.923], [0.0, 0.0, 1.923], [0.0, 5.44, 1.923], [3.846, 0.0, 1.923], [3.846, 5.44, 1.923], [0.0, 9.519, 3.846], [0.0, 4.08, 3.846], [3.846, 9.519, 3.846], [3.846, 4.08, 3.846], [1.923, 2.72, 3.846], [1.923, 8.159, 3.846], [5.77, 2.72, 3.846], [5.77, 8.159, 3.846], [1.923, 1.355, 5.759], [1.909, 6.794, 5.776], [5.773, 1.358, 5.795], [5.766, 6.799, 5.75], [3.84, 5.45, 5.746], [3.841, 0.0, 5.784], [-0.012, 5.43, 5.783], [0.006, -0.002, 5.768], [3.84, 4.034, 7.617], [5.739, 8.198, 7.635], [0.004, 9.496, 7.681], [1.898, 2.708, 7.678], [0.001, 4.084, 7.728], [3.811, 9.534, 7.725], [1.938, 8.134, 7.718], [5.775, 2.716, 7.745], [5.834, 6.79, 9.485], [3.929, 5.378, 9.509], [7.653, 0.067, 9.539], [1.883, 1.41, 9.644], [1.999, 6.757, 9.659], [0.042, 5.43, 9.674], [5.685, 1.343, 9.684], [3.77, 10.836, 9.705], [5.94, 8.274, 11.288], [3.879, 3.946, 11.418], [0.077, 9.589, 11.441], [1.823, 2.968, 11.472], [1.927, 8.189, 11.569], [7.419, 4.312, 11.701], [3.891, 9.63, 11.766], [4.967, 1.923, 11.87], [4.114, 6.582, 11.98], [7.568, 1.401, 12.149], [0.117, 6.873, 13.312], [2.949, 1.171, 13.488], [5.404, 3.994, 13.691], [0.894, 10.215, 13.672], [5.879, 9.529, 13.744], [0.795, 3.94, 13.943], [5.537, 1.324, 14.295], [2.917, 5.505, 14.156], [2.955, 8.406, 14.216], [5.188, 6.688, 14.452], [2.828, 3.327, 15.334], [0.31, 1.496, 15.412], [1.558, 6.636, 15.777], [0.337, 9.008, 15.849], [2.413, 10.62, 15.751], [7.024, 5.409, 15.89], [5.662, 7.802, 16.578], [5.71, 3.1, 16.519], [5.648, 10.726, 16.601], [3.754, 5.47, 16.889], [3.355, 1.635, 17.354], [3.219, 8.891, 17.516], [0.792, 10.815, 18.118], [0.957, 3.671, 17.744], [0.668, 7.159, 18.194], [6.315, 1.731, 18.793], [6.256, 5.255, 18.639], [6.122, 9.103, 18.93], [4.003, 10.907, 19.642], [4.041, 3.617, 19.329], [4.09, 6.979, 19.433], [1.789, 1.839, 20.368], [1.809, 5.315, 20.335], [1.794, 8.921, 20.438], [7.0, 10.842, 21.063], [6.918, 3.552, 20.969], [6.953, 7.133, 20.992], [4.577, 1.947, 21.702], [4.622, 5.271, 21.588], [4.557, 8.896, 21.488], [2.445, 10.769, 22.559], [2.378, 3.668, 22.646], [2.454, 6.984, 22.749], [7.861, 1.829, 23.489], [7.765, 5.344, 23.416], [7.967, 8.935, 23.432]]}, "structure_relaxed_in_r2scan": {"lattice_angstrom": [[7.693, 0.0, 0.0], [0.0, 10.879, 0.0], [0.489, -3.343, 39.847]], "species": ["Zr", "Zr", "Zr", "Ag", "Ag", "Ag", "Ag", "Ag", "Si", "Si", "Ag", "Zr", "Zr", "Ag", "Zr", "Zr", "Zr", "Zr", "Si", "Si", "Si", "Si", "Si", "Si", "Si", "Si", "Si", "Si", "Si", "Si", "Si", "Si", "Si", "Si", "Si", "Si", "Si", "Si", "Si", "Si", "Si", "Si", "Si", "Si", "Si", "Si", "Si", "Si", "Si", "Si", "Si", "Si", "Si", "Si", "Si", "Si", "Si", "Si", "Si", "Si", "Si", "Si", "Si", "Si", "Si", "Si", "Si", "Si", "Si", "Si", "Si", "Si", "Si", "Si", "Si", "Si", "Si", "Si", "Si", "Si", "Si", "Si", "Si", "Si", "Si", "Si", "Si", "Si", "Si", "Si", "Si", "Si", "Si", "Si", "Si", "Si", "Si", "Si", "Si", "Si", "Si", "Si", "Si", "Si", "Si", "Si", "Si", "Si", "Si", "Si", "Si", "Si", "Si", "Si", "Si", "Si", "Si", "Si", "Si", "Si", "Zr", "Zr", "Zr", "Zr", "Zr", "Si", "Zr", "Ag", "Si", "Si", "Zr", "Si", "Si", "Zr", "Si", "Ag", "Si", "Ag", "Ag", "Ag", "Ag", "Zr", "Zr", "Zr", "Zr", "Zr", "Zr", "Ag", "Ag", "Ag", "Ag", "Ag", "Ag", "Zr", "Zr", "Zr", "Zr", "Zr", "Zr", "Ag", "Ag", "Ag", "Ag", "Ag", "Ag", "Zr", "Zr", "Zr"], "cartesian_positions_angstrom": [[4.828, 3.177, -16.175], [4.818, 10.609, -16.114], [4.51, 7.224, -15.78], [2.737, 5.05, -15.348], [2.797, 1.443, -15.089], [1.359, 7.411, -14.419], [0.82, 3.155, -14.283], [0.744, 10.719, -14.177], [5.812, 1.511, -14.16], [6.489, 6.881, -14.166], [3.159, 9.463, -14.073], [5.977, 9.495, -13.501], [5.864, 4.254, -13.525], [2.045, 5.266, -12.75], [4.448, 6.901, -12.207], [4.09, 1.37, -12.097], [7.477, 1.467, -11.888], [7.498, 6.94, -11.728], [0.22, 9.63, -11.628], [1.964, 2.933, -11.59], [2.12, 8.228, -11.607], [4.079, 4.088, -11.521], [4.131, 9.519, -11.557], [7.61, 4.161, -11.489], [5.744, 1.415, -9.755], [1.942, 1.378, -9.696], [5.727, 6.857, -9.655], [0.004, 10.842, -9.596], [1.944, 6.812, -9.62], [3.871, 10.822, -9.602], [3.864, 5.405, -9.578], [7.667, 5.44, -9.467], [5.766, 2.694, -7.765], [1.953, 2.697, -7.728], [5.754, 8.171, -7.722], [1.926, 8.158, -7.699], [7.691, 9.507, -7.678], [3.836, 9.523, -7.658], [3.86, 4.066, -7.665], [0.011, 4.027, -7.637], [5.77, 6.811, -5.785], [5.771, 1.372, -5.796], [1.925, 6.799, -5.771], [1.924, 1.363, -5.779], [-0.002, 0.007, -5.769], [-0.001, 5.441, -5.759], [3.848, 0.016, -5.757], [3.851, 5.443, -5.763], [0.0, 9.519, -3.846], [0.0, 4.08, -3.846], [3.846, 9.519, -3.846], [3.846, 4.08, -3.846], [1.923, 2.72, -3.846], [1.923, 8.159, -3.846], [5.77, 2.72, -3.846], [5.77, 8.159, -3.846], [1.923, 1.36, -1.923], [1.923, 6.8, -1.923], [5.77, 1.36, -1.923], [5.77, 6.8, -1.923], [3.846, 5.44, -1.923], [3.846, 0.0, -1.923], [0.0, 5.44, -1.923], [0.0, 0.0, -1.923], [3.846, 4.08, 0.0], [3.846, 9.519, 0.0], [0.0, 4.08, 0.0], [0.0, 9.519, 0.0], [5.77, 8.159, 0.0], [5.77, 2.72, 0.0], [1.923, 8.159, 0.0], [1.923, 2.72, 0.0], [5.77, 6.8, 1.923], [5.77, 1.36, 1.923], [1.923, 6.8, 1.923], [1.923, 1.36, 1.923], [0.0, 0.0, 1.923], [0.0, 5.44, 1.923], [3.846, 0.0, 1.923], [3.846, 5.44, 1.923], [0.0, 9.519, 3.846], [0.0, 4.08, 3.846], [3.846, 9.519, 3.846], [3.846, 4.08, 3.846], [1.923, 2.72, 3.846], [1.923, 8.159, 3.846], [5.77, 2.72, 3.846], [5.77, 8.159, 3.846], [1.93, 1.36, 5.763], [1.91, 6.792, 5.777], [5.775, 1.363, 5.8], [5.774, 6.799, 5.75], [3.845, 5.45, 5.744], [3.848, 0.001, 5.783], [-0.008, 5.422, 5.782], [0.008, 0.0, 5.769], [3.846, 4.042, 7.618], [5.745, 8.2, 7.633], [0.013, 9.498, 7.677], [1.901, 2.708, 7.689], [-0.004, 4.079, 7.725], [3.81, 9.533, 7.722], [1.94, 8.126, 7.721], [5.771, 2.701, 7.764], [5.851, 6.814, 9.497], [3.927, 5.408, 9.492], [7.663, 0.071, 9.531], [1.899, 1.428, 9.657], [1.984, 6.774, 9.667], [0.049, 5.42, 9.671], [5.678, 1.324, 9.702], [3.759, 10.814, 9.715], [5.866, 8.358, 11.255], [3.974, 3.944, 11.356], [0.052, 9.613, 11.473], [1.92, 2.942, 11.512], [1.851, 8.136, 11.641], [7.429, 4.297, 11.682], [3.81, 9.608, 11.796], [4.939, 1.879, 11.908], [4.143, 6.589, 11.994], [7.564, 1.461, 12.144], [0.029, 6.94, 13.39], [2.931, 1.127, 13.499], [5.448, 3.969, 13.652], [0.854, 10.199, 13.711], [5.786, 9.526, 13.785], [0.829, 3.986, 13.911], [5.558, 1.325, 14.273], [3.062, 5.476, 14.186], [2.862, 8.298, 14.305], [5.184, 6.703, 14.503], [2.764, 3.341, 15.375], [0.328, 1.517, 15.399], [1.485, 6.384, 15.729], [0.307, 9.03, 15.892], [2.396, 10.593, 15.767], [6.934, 5.344, 15.892], [5.677, 7.798, 16.618], [5.706, 3.05, 16.557], [5.703, 10.793, 16.675], [3.781, 5.474, 16.918], [3.316, 1.66, 17.353], [3.321, 8.996, 17.604], [0.793, 10.861, 18.138], [0.936, 3.674, 17.807], [0.783, 7.176, 18.145], [6.29, 1.744, 18.86], [6.273, 5.321, 18.694], [6.192, 9.107, 18.937], [4.039, 10.968, 19.689], [4.033, 3.625, 19.381], [4.076, 6.988, 19.453], [1.778, 1.853, 20.407], [1.806, 5.349, 20.356], [1.787, 8.967, 20.439], [6.987, 10.842, 21.092], [6.914, 3.606, 20.976], [6.963, 7.175, 20.989], [4.63, 1.957, 21.776], [4.639, 5.328, 21.622], [4.562, 8.914, 21.502], [2.417, 10.819, 22.569], [2.381, 3.688, 22.611], [2.453, 7.02, 22.72], [7.827, 1.863, 23.496], [7.768, 5.355, 23.414], [7.973, 8.976, 23.446]]}}], "notes_on_the_results": {"notes": ["in its cell the two crystals have mixed, so the interface isn't abrupt: the barrier there is that of the mixed layer found, and not of the contact's own crystal and face, and the interface energy includes the heat of that reaction, as far as this thin cell and short search let it go", "the search could add or remove atoms at the chemical potentials given, as if from a reservoir, and the interface energy includes what that gained; had the two crystals been their only source, with pure elements left over, the same cells would give −0.14 J/m², or less if those elements reacted in turn"]}, "run_times": ["structure search with the learned potential PET-MAD, 2 runs (154 to 168 atoms): 546 to 1,242 s each on 16 vCPUs (AMD EPYC).", "r²SCAN relaxation in our DFT code (168 atoms): 240 s on 16 vCPUs (AMD EPYC).", "r²SCAN single point in our DFT code (168 atoms): 1,467 s on 16 vCPUs (Intel Xeon)."]}